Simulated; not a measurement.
{"formula": "CaGeSiO5", "space_group": "C2/c", "property": "point defect", "of": {"defect": "P on Si's site"}, "method": {"name": "HSE06 supercell at one k-point, with the atoms held where r²SCAN left them after a search in PBEsol, and corrected for its size", "program": "VASP 6.6.1, with our DFT code for the band gap and the permittivities, and pydefect 0.10.1 for the correction"}, "notes": ["Charges from +1 to −1 were calculated, in a supercell of 80 atoms whose images lie 9.6 Å apart. There, at one mean-value k-point, away from Γ, VASP relaxed eleven defect structures with PBEsol, and then, with r²SCAN, the best at each charge that the defect held. A relaxation stops, often at its first step in the second functional, once it is predicted to gain under 4 meV more in the first or 8 meV in the second, and that gain is counted. One that runs out of steps may have up to 50 meV left. The size correction (after Kumagai and Oba) uses a static permittivity of 9.5 to 11.9 by axis.", "Only the nearest neighbours are listed, so longer bonds may be left out.", "The remaining notes are on the crystal's structure and ground state.", "The gap in r²SCAN is typically 20 to 30% too narrow, by our tests."], "caution": "Some of these results are doubtful; see the notes after them.", "structure": {"cell": {"a": 6.483, "b": 8.606, "c": 6.767, "beta": 113.52}, "sites": [["Ca", "4e", 0, 0.3326, 0.25], ["Ge", "4a", 0, 0, 0], ["Si", "4e", 0, 0.6843, 0.25], ["O", "4e", 0, 0.0714, 0.25], ["O", "8f", 0.1014, 0.2063, 0.6121], ["O", "8f", 0.1887, 0.433, 0.9148]], "relaxed_in": "r²SCAN", "starting_structure": "a calculated one from the Open Quantum Materials Database"}, "values": {"host_band_gap_eV": 5.72, "stable_charges": [1, 0], "further_charges_may_be_stable": true, "transition_levels": [{"charges": "+1/0", "above_valence_band_eV": null, "below_conduction_band_eV": null}]}, "ground_state": {"method": "r²SCAN", "program": "our DFT code", "energy_above_hull_meV_per_atom": 0, "magnetic_order": "none"}, "notes_on_the_results": {"notes": ["VASP then ran HSE06 on two of the defect's structures and on the perfect cell, with the atoms held. Those are the states that were stable in r²SCAN or might become so, and the hybrid hasn't tested any other charge. The valence-band top is the perfect cell's highest level, moved by r²SCAN's step from its k-point to the true top, and the gap of 5.7 eV is HSE06's by our DFT code.", "As the Fermi level rises through the gap, the defect's charge goes from +1 to 0. (+1/0) isn't settled: at a charge of 0, the study in r²SCAN, with self-interaction taken out, traps its electron, and the hybrid binds it less than that study does, and by under 0.6 eV if at all, on a structure from that study. It isn't known whether the defect can turn negative.", "Counting from the valence-band top, the study from r²SCAN's energies, in the same gap, has (+1/0) at 4.87 eV. That study's energy at a charge of 0 isn't plain r²SCAN's, whose self-interaction tends to spread a carrier. The trapped electron's energy is taken from its orbital, as calculated in the same structure without that carrier. Not all of that study's levels are settled.", "At a charge of +1, it has 4 O at 1.54 Å, where Si had 4 O at 1.64 Å.", "With self-interaction taken out, the study in r²SCAN traps an electron 0.85 eV from the conduction-band bottom, at a charge of 0. Methods can differ by half an eV or more on such a carrier, even on one structure.", "These further numbers aren't settled. A state at a charge of 0 isn't counted, since a carrier is bound less than in r²SCAN with its self-interaction taken out. If it is counted, then by HSE06's own states, at +1 and 0, (+1/0) lies 0.21 eV below the conduction-band bottom.", "No starting structure put a second electron into the first one's distortion, so a state with two may lie lower than any here, which would deepen its level or add one.", "HSE06 often makes so wide a gap too narrow, by a few tenths of an eV or, in the widest, by over 2 eV, so levels may lie further from one edge or both than is given, and one just inside the true gap may be missed."], "on_the_method": {"known_error": "Twenty donors' levels were 0.13 eV from measured ones on average, but the eight deeper than 0.1 eV were 0.3 off and the worst 1.2."}}, "run_times": {"this_property": ["Our DFT code, r²SCAN single point (16 atoms, 63 k-points): 8 s on 4 vCPUs (AMD EPYC).", "Our DFT code, HSE06 single point with band energies (16 atoms, 30 k-points, bands at 1 k-point): 46 s on 16 vCPUs (AMD EPYC).", "Our DFT code, r²SCAN single point with band energies (16 atoms, 135 k-points, bands at 4 k-points): 15 s on 4 vCPUs (AMD EPYC).", "Our DFT code, r²SCAN DFPT Γ-point phonons, permittivity and Born charges with their ground state (16 atoms, 63 k-points, further k-points of its own for the field's response): 18 s on 16 vCPUs (AMD EPYC).", "pydefect, finite-size charge corrections, 16 runs: 2 to 3 s each on 4 vCPUs, summing to 36 s.", "Its runs, timed or not, include those on the perfect crystal, and the semilocal search for the defect's structures."]}}